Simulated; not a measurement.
{"material": "amorphous Nb₅₇Bi₃₃Ti₁₀ oxide", "family": "optical oxide films and glasses", "design": {"base": "Nb", "second": "Ti", "second_percent": 10, "third": "Bi", "third_percent": 33, "fourth": null, "fourth_percent": 0}, "nominal_atomic_percent": {"Bi": 10.58, "Nb": 18.27, "O": 67.95, "Ti": 3.21}, "method": "The learned potential PET-MAD-S 1.6 cooled 6 melts of about 100 atoms (starting temperature 3300 to 4100 K) at 73 to 90 K/ps, with its pressure corrected to DFT's, to 45% of their starting temperature, and then to 300 K in a few ps. r²SCAN+rVV10 then relaxed each glass's atoms and volume at 0 K. Springs kept the hot anions from pairing. So fast a quench leaves more disorder than a real glass has, and the composition may really crystallise or unmix. VASP then calculated the cells in r²SCAN+rVV10 at one k-point, without spin. A cell counts as relaxed if no force is over 0.15 eV/Å. A learned potential proposes how the ions follow a strain or a field, and directions in which it slides are pinned. That can leave one cell's modulus a fifth too high. The moduli are Voigt's averages, an upper bound. Neighbours are counted within 1.32 times the cation's usual distance to its three nearest anions, and their means are over the cations. The mean bond length averages each kind of bond's median. The formation energy is from the elements' crystals and molecules, whose runs had their own cutoff and k-meshes, with no correction. The electrons' responses are plain r²SCAN's. ε∞ and the Born charges are from our DFT code, by perturbation theory on a 3×3×3 mesh, and the ions' part of κ from its r²SCAN+rVV10 forces at one k-point. For the charges and the ions' part, our DFT code first relaxed each cell's atoms and volume again, in r²SCAN+rVV10. ε∞, the other values and any relaxed structure shown are of the cells as VASP had relaxed them. The spectrum is VASP's, of independent electrons on a 2×2×2 mesh, with the empty bands raised by HSE06's shift. Tauc's line is fitted where α is 30,000 to 200,000 per cm, and no gap is given where it ends well below the cells' lowest transitions. The index is at 633 nm, from our DFT code's ε∞, with that spectrum's dispersion.", "check_against_measurements": {"summary": "Against measurements on dense films and bulk glasses of oxides and oxynitrides, this method's mean error, and its root-mean-square error in a change, were: density 1% low and 5% (45 cases); Young's modulus 18% low and 21% (29 cases); index 1% high and 3% (34 cases); dielectric constant κ 3% low and 37% (76 cases); Tauc gap 13% low and 23% (31 cases, and 1 with no value). Over amorphous materials of all sorts, they were 1% high and 2% for 50 bond lengths, and 1% high and 13% for 53 coordination numbers. No formation energy or thermal conductivity was compared. Those cases had ε∞, the Born charges and the forces from VASP, so the index and κ with our DFT code's haven't been compared with measurements.", "properties": {"density": {"bar": "met", "least_change_taken_as_resolved": "12%"}, "Young's modulus": {"bar": "missed, with an error in a change of 21% (23% among films), against a bar of 11% and 64% for predicting no change", "least_change_taken_as_resolved": "26%"}, "refractive index": {"bar": "missed, with an error in a change of 4.1% among films, against a bar of 3.5% and 19% for predicting no change", "least_change_taken_as_resolved": "7%"}, "dielectric constant κ": {"bar": "missed, with an error in a change of 37% (45% among films), against a bar of 15% and 90% for predicting no change", "least_change_taken_as_resolved": "57%"}, "Tauc gap": {"bar": "missed, with an error in a change of 23%, against a bar of 9% and 39% for predicting no change", "least_change_taken_as_resolved": "26%"}, "mean bond length": {"bar": "missed, with an error in a change of 2.7% among films, against a bar of 2% and 22% for predicting no change", "least_change_taken_as_resolved": "4%"}, "mean coordination number": {"bar": "missed, with an error in a change of 13% (15% among films), against a bar of 10% and 69% for predicting no change", "least_change_taken_as_resolved": "17%"}}}, "density_g_per_cm3": {"mean": 5.825, "standard_error": 0.053, "cells": 6}, "youngs_modulus_gpa": {"mean": 59.698, "standard_error": 5.149, "cells": 6}, "refractive_index": {"mean": 2.28, "standard_error": 0.011, "cells": 4}, "static_dielectric_constant": {"mean": 28.765, "standard_error": 0.835, "cells": 4}, "tauc_gap_ev": {"mean": 3.753, "standard_error": 0.088, "cells": 4}, "mean_coordination": {"mean": 5.694, "standard_error": 0.049, "cells": 6}, "mean_bond_length_angstrom": {"mean": 2.085, "standard_error": 0.007, "cells": 6}, "formation_energy_ev_per_atom": {"mean": -2.507, "standard_error": 0.01, "cells": 6}, "reuss_lower_bound_on_youngs_modulus_gpa": 46.848, "neighbours": {"Bi": {"O": {"number": 5.797, "median_distance_angstrom": 2.321}}, "Nb": {"O": {"number": 5.664, "median_distance_angstrom": 1.97}}, "O": {"Bi": {"number": 0.907, "median_distance_angstrom": 2.321}, "Nb": {"number": 1.523, "median_distance_angstrom": 1.97}, "Ti": {"number": 0.257, "median_distance_angstrom": 1.939}}, "Ti": {"O": {"number": 5.526, "median_distance_angstrom": 1.939}}}, "spectrum": {"note": "Near and below the gap it includes the defect states that so fast a quench leaves.", "photon_energy_ev": [2.8, 3.3, 3.8, 4.3, 4.8, 5.3, 5.8, 6.3, 6.8], "epsilon_2": [0.0, 0.0, 0.067, 0.691, 2.307, 4.581, 6.019, 6.625, 6.565]}, "notes_on_the_results": {"remarks": ["Cell 1's response to a field is kept, but is doubtful. Our DFT code's relaxation rearranged it, moving an atom by 1.1 Å, so the ions' part of its κ is of a different structure from its other values.", "HSE06's highest filled and lowest empty levels at Γ, which may be a defect's, lie 4.05, 3.47, 3.58, 3.91 eV apart in the cells. It puts the six levels on each side of the gap 0.94 eV further apart, on average, than r²SCAN does.", "Tauc's line is fitted to the cells' mean r²SCAN spectrum of independent electrons, raised by that much, where α is 30,000 to 200,000 cm⁻¹. α first reaches 10,000 cm⁻¹ at 3.95 eV and 100,000 cm⁻¹ at 4.55 eV.", "The cells' own indices are 2.300, 2.283, 2.249, 2.289, and those cells' mean density is 5.803 g/cm³."]}, "run_times": ["r²SCAN response to a field in our DFT code, 8 runs (97 to 103 atoms): 33 to 40 s each on one H100.", "r²SCAN+rVV10 relaxation in our DFT code, 4 runs (97 to 103 atoms): 60 to 231 s each on 8 vCPUs (AMD EPYC, Intel Xeon).", "r²SCAN+rVV10 force constants in our DFT code, along moves proposed by the learned potential PET-MAD-S 1.6, 4 runs (97 to 103 atoms): 187 to 1,474 s each on 8 vCPUs (AMD EPYC, Intel Xeon)."]}